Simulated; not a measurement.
{"formula": "BaMgGe", "space_group": "P6_3/mmc", "property": "refractive index and optical absorption", "method": {"name": "r²SCAN with spin–orbit coupling, by independent particles, with the shift that would give HSE06's gap without the coupling, and without excitons, local fields or phonons", "program": "dft", "known_error": "In our tests it missed 15 measured gaps of compounds of Tl, Pb or Bi by 0.4 eV on average, mostly too low, and eight refractive indices were 4% too high."}, "notes": ["Each transition is smeared by 0.1 eV, which limits how well an onset is placed."], "caution": "The crystal's structure or ground state is in some doubt; see the notes after the results.", "values": {"refractive_index_at_long_wavelengths": 4.31, "electronic_permittivity": 18.6, "refractive_index_at_589_nm": 3.24, "refractive_index_at_589_nm_by_polarisation": {"across c": 3.37, "along c": 3.03}, "birefringence_at_long_wavelengths": 0.096, "birefringence_at_589_nm": 0.345, "abbe_number": null, "onset_of_direct_absorption_at_1_per_μm_eV": 0.45, "onset_above_band_gap_eV": 0.26, "onset_of_direct_absorption_at_10_per_μm_eV": 1.01, "direct_absorption_at_589_nm_per_μm": 50, "efficiency_of_an_ideal_solar_cell_0.5_μm_thick_by_direct_absorption_percent": 1.3}, "structure": {"cell": {"a": 4.722, "c": 9.612}, "sites": [["Ba", "2a", 0, 0, 0], ["Mg", "2c", "1/3", "2/3", 0.25], ["Ge", "2d", "1/3", "2/3", 0.75]], "relaxed_in": "r²SCAN", "starting_structure": "a calculated one from the Alexandria database"}, "ground_state": {"method": "r²SCAN", "program": "dft", "energy_above_hull_meV_per_atom": 89, "magnetic_order": "none"}, "notes_on_the_results": {"notes": ["Every transition is moved up by 0.02 eV, which without the coupling would make the least direct gap 0.26 eV, as in HSE06. The coupling narrows r²SCAN's least direct gap by 0.06 eV, to 0.18 eV, which the shift makes 0.20 eV. It narrows r²SCAN's band gap by 0.06 eV, and the same change turns the 0.25 eV in HSE06 into 0.19 eV.", "Some polarisation reaches 1 per μm at 0.35 eV, and at 0.75 eV all of them do, a spread of 0.41 eV. By axis, it is first reached at 0.75 eV across c and 0.35 eV along c.", "Up to 7 eV, the mean ε₂, smoothed by 0.1 eV, has peaks of 20 at 1.6 eV and 13 at 2.9 eV.", "Light of 589 nm lies above the direct gap, so the index there is the real part of a complex one, which we haven't tested and which can change fast with the wavelength. The mean index doesn't rise from 656 nm to 486, where it is 3.40 and 2.75, so it has no Abbe number.", "Sunlight (AM1.5G) offers 69.0 mA/cm² above the band gap of 0.19 eV, of which a film 500 nm thick on a mirror, with no reflection at its front, absorbs 66.3. With only the radiative loss of a perfect absorber with that gap, a film's efficiency would be 1.3%.", "Without the coupling, by the same functional and shift, absorption would reach 1 per μm at 0.44 eV, which is 0.19 eV above its band gap of 0.25 eV; the spread between polarisations would be 0.39 eV; at 589 nm the absorption would be 50 per μm and the index 3.25; a film's efficiency would be 3.0%.", "The onsets share the error of HSE06's gap. In our tests on 27 semiconductors to which it gave under 1 eV, HSE06 missed the measured gap by 0.2 eV on average.", "The remaining notes are on the crystal's structure and ground state.", "The crystal lies 89 meV per atom above another structure of this formula, a measured one (COD 9008328) in space group P4/nmm.", "In r²SCAN, a gap as narrow as this crystal's is often half the real one, or less."]}, "run_times": {"this_property": ["r²SCAN single point (6 atoms, 75 k-points): 4 s on 4 vCPUs (Intel Xeon).", "HSE06 single point with band energies, 3 runs (6 atoms, 108 k-points): from 10 s (bands at 3 k-points) to 12 s (bands at 2 k-points) on 16 vCPUs (AMD EPYC), summing to 32 s.", "r²SCAN+SOC single point with band energies (6 atoms, 108 k-points, with a search for the band edges over many further k-points): 7 s on 16 vCPUs (Intel Xeon).", "r²SCAN+SOC ground state and band symmetries (6 atoms, 144 k-points): 11 s on 16 vCPUs (AMD EPYC).", "r²SCAN+SOC single point with independent-particle optics (6 atoms, 324 k-points, 20,736-point k-mesh for the optics, 154 bands): 3.6 min on 16 vCPUs (AMD EPYC).", "r²SCAN single point with independent-particle optics (6 atoms, 324 k-points, 20,736-point k-mesh for the optics, 77 bands): 34 s on 16 vCPUs (Intel Xeon).", "r²SCAN single point with independent-particle optics (6 atoms, 256 k-points, 77 bands, k·p interpolation between the k-points): 27 s on 4 vCPUs (Intel Xeon).", "Together these used 83 vCPU-minutes."]}}